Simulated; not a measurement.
{"formula": "Mn5Sb4", "space_group": "P-6m2", "property": "magnetic ground state among collinear orders", "method": {"name": "r²SCAN", "program": "dft", "known_error": "On metals of V to Ni other than oxides and halides in our tests, it told rightly whether a magnet has a net moment or is an antiferromagnet in 82 of 96, made strong magnets' net moments 14% too large on average, and gave moments to 13 of 22 that have no magnetic order. Its competing phases and elements may have used any of our builds. Put on one zero, their energies agreed within 0.13 meV per atom in nine of ten, but about one magnetic run in fifty ended in another state."}, "notes": ["The moments are spins alone, and a site's is that within a sphere whose radius is about 0.4 of its atom's shortest bond.", "A label such as Mn1 counts that element's sites, in the structure's order.", "The values with spin–orbit coupling rest on a further run, with no atom moved and the spins started along c. All the others leave it out.", "Moments that are too large can reverse the polarisation's sign, as they do in iron.", "In our tests r²SCAN made most magnetic metals' net moments too large, a few by over half. A weak moment can be several times too large, and even a large one may not be real.", "r²SCAN's large moments on Mn made several metals' volumes over 5% too large in our tests."], "caution": "Some of these results are doubtful; see the notes after them.", "values": {"magnetic_order": "ferromagnetic", "kind_of_order_is_decided_in_this_method": false, "net_moment_μB_per_formula_unit": 18.2, "magnetisation_T": 1.14, "site_moments_μB": {"Mn1": 2.92, "Mn2": 3.76, "Mn3": 4.09, "Sb1": -0.1, "Sb2": -0.16, "Sb3": -0.16}, "spin_polarisation_at_fermi_level_percent": -30, "with_spin_orbit": {"sizes_of_spin_moments_μB": {"Mn": {"from": 2.91, "to": 4.07}, "Sb": 0.15}, "net_spin_moment_μB_per_formula_unit": 18.07}, "without_it_on_the_same_k_points": {"sizes_of_spin_moments_μB": {"Mn": {"from": 2.9, "to": 4.07}, "Sb": 0.15}, "net_spin_moment_μB_per_formula_unit": 18.02}, "list_of_orders": [{"order": "parallel spins", "energy_meV_per_magnetic_atom": 0}, {"order": "spins opposed in none of the Mn2–Mn2 pairs at 2.69 Å, all of the Mn3–Mn3 pairs at 2.85 Å, none of the Mn1–Mn2 pairs at 2.86 Å and none of the Mn2–Mn3 pairs at 2.86 Å", "energy_meV_per_magnetic_atom": 6.9}, {"order": "spins opposed in none of the Mn2–Mn2 pairs at 2.69 Å, all of the Mn3–Mn3 pairs at 2.85 Å, 1/3 of the Mn1–Mn2 pairs at 2.86 Å and none of the Mn2–Mn3 pairs at 2.86 Å", "energy_meV_per_magnetic_atom": 21}, {"order": "spins opposed in all of the Mn2–Mn2 pairs at 2.69 Å, none of the Mn3–Mn3 pairs at 2.85 Å, half of the Mn1–Mn2 pairs at 2.86 Å and none of the Mn2–Mn3 pairs at 2.86 Å", "energy_meV_per_magnetic_atom": 42}]}, "structure": {"cell": {"a": 4.369, "c": 11.258}, "sites": [["Mn", "1a", 0, 0, 0], ["Mn", "2h", "1/3", "2/3", 0.1193], ["Mn", "2h", "1/3", "2/3", 0.3734], ["Sb", "1e", "2/3", "1/3", 0], ["Sb", "1f", "2/3", "1/3", 0.5], ["Sb", "2g", 0, 0, 0.2483]], "relaxed_in": "r²SCAN", "starting_structure": "a calculated one from the Alexandria database"}, "ground_state": {"method": "r²SCAN", "program": "dft", "energy_above_hull_meV_per_atom": 102}, "notes_on_the_results": {"notes": ["By their coarse meshes of k-points, the list's energies can be several meV off.", "The polarisation is averaged over about 0.1 eV, and is negative since it favours the minority spin.", "Another structure of this formula, one built by analogy with a form of V₅Sb₄, in space group I4/m, lies 30 meV per atom below the crystal.", "The magnetic order is undecided, since the lowest states are too close to rank with confidence. One of them has a net moment of 11.9 μB per formula unit, and the values are for another.", "This is the lowest state found from 20 collinear starts. The list's distances and energies, per Mn, are from rougher runs with fewer k-points, on the structure relaxed from parallel spins. With the two compared states relaxed and with the full k-points, the best other state (spins opposed in none of the Mn2–Mn2 pairs at 2.69 Å, none of Mn3–Mn3 at 2.85 Å, all of Mn1–Mn2 at 2.86 Å and none of Mn2–Mn3 at 2.86 Å) lies 2.7 meV per Mn higher. The list leaves out further states, from +22 up.", "The best other state, which lay at +22 meV per Mn in the rougher runs, has relaxed into a structure that differs from the ground state's by a strain of up to 1.2% and shifts of up to 0.14 Å. A start with parallel spins that is relaxed from there reaches no clearly lower form."]}}